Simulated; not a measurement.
{"formula": "TiMnRhGe", "space_group": "F-43m", "property": "band gap", "method": {"name": "HSE06, without phonons or spin–orbit coupling, but for the values that name the coupling", "program": "dft", "known_error": "In our tests on eight compounds of Cr, Fe, Co or Ni without moments, HSE06's gap was always wider than the measured one, by 0.5 to 2.3 eV, about as much as it lay above plain r²SCAN's."}, "notes": ["In our tests on eight semiconductors of Ru or Ir, HSE06's gaps were 0.3 eV wider than measured on average, and r²SCAN's were the nearer in six."], "values": {"band_gap_eV": 1.02, "gap_type": "indirect", "valence_top_at": "Γ", "conduction_bottom_at": "X", "least_direct_gap_eV": 1.52, "least_direct_gap_at": "Γ", "band_gap_with_spin_orbit_eV": 1.02}, "structure": {"cell": {"a": 5.942}, "sites": [["Ti", "4a", 0, 0, 0], ["Mn", "4c", 0.25, 0.25, 0.25], ["Rh", "4d", 0.75, 0.75, 0.75], ["Ge", "4b", 0.5, 0.5, 0.5]], "relaxed_in": "r²SCAN", "starting_structure": "a calculated one from the Open Quantum Materials Database"}, "ground_state": {"method": "r²SCAN", "program": "dft", "energy_above_hull_meV_per_atom": 134, "band_gap_eV": 0.4, "magnetic_order": "none"}, "notes_on_the_results": {"notes": ["Spin–orbit coupling doesn't change the gap in r²SCAN on this structure, and so is taken not to change HSE06's."]}, "run_times": {"this_property": ["HSE06 single point with band energies (4 atoms, 7×7×7 k-mesh, bands at 2 k-points): 17 s on 16 vCPUs (AMD EPYC).", "r²SCAN+SOC single point with band energies (4 atoms, 7×7×7 k-mesh, with a search for the band edges over many further k-points): 16 s on 4 vCPUs (AMD EPYC).", "Together these used 5.6 vCPU-minutes.", "Of these, the runs added for a study of the band edges with spin–orbit coupling (methods run: r²SCAN+SOC) used 64 vCPU-seconds.", "A calculation may also rest on runs that weren't added for it."]}}